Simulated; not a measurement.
{"formula": "RbPSe6", "space_group": "Pca2_1", "property": "the band gap in LAK, TASK, mTASK or HLE17, semilocal stand-ins for a hybrid", "method": {"name": "a meta-GGA made for gaps, starting from the crystal as relaxed in r²SCAN+rVV10", "program": "VASP 6.6.1", "settings": {"functional": "mTASK"}, "run_in": "mTASK", "in_general": "Each meta-GGA is self-consistent on the ground state's structure and magnetic order, without spin–orbit coupling. Against measured gaps, our mean signed errors for s–p semiconductors and for insulators over 4.5 eV were: TASK +0.1 and −0.5 eV, mTASK +0.4 and +0.5, LAK −0.2 and −2.4, HLE17 −0.3 and −1.7, and r²SCAN −0.6 and −2.5. All were low for oxides with empty d shells, and TASK averaged −0.7 in oxides and fluorides. VASP gives the levels, and our own scripts find the band edges. Any check in GPAW calls Libxc through a wrapper of our own for LAK and HLE17, and makes some of its PAW files afresh."}, "structure": {"cell": {"a": 11.792, "b": 6.852, "c": 11.414}, "sites": [["Rb", "4a", 0.1317, 0.185, 0], ["P", "4a", 0.1659, 0.7714, 0.3091], ["Se", "4a", 0.0833, 0.6735, 0.1348], ["Se", "4a", 0.1051, 0.2559, 0.6889], ["Se", "4a", 0.1246, 0.0749, 0.3384], ["Se", "4a", 0.1297, 0.9327, 0.6098], ["Se", "4a", 0.1354, 0.5629, 0.4477], ["Se", "4a", 0.1456, 0.7352, 0.7798]], "relaxed_in": "r²SCAN+rVV10", "starting_structure": "a measured one from the Crystallography Open Database"}, "values": {"band_gap_in_mTASK_in_eV": 2.71, "excess_of_the_least_direct_gap_over_the_band_gap_in_mTASK_in_eV": 0.01}, "notes_on_the_results": {"notes": ["Band gap in mTASK, by VASP, on the structure that r²SCAN+rVV10 gave: 2.71 eV, indirect, from a point near k = (0.5, 0.07, 0.38) to the zone-boundary point k = (0.5, 0, 0). At their nearest, the two edges' k-points lie 0.22 Å⁻¹ apart. The least direct gap is 2.72 eV, at a point near k = (0.47, 0.03, 0.21). Here k is in the reciprocal axes of the conventional cell.", "Band gap in r²SCAN+rVV10 itself, by our DFT code in the ground state: 2.11 eV, indirect, from a point near k = (0.5, 0.09, 0.27) to the zone-boundary point k = (0.5, 0, 0)."]}, "run_times": {"this_calculation": ["VASP, mTASK ground state and band-edge search (32 atoms, 12 k-points): 24 min on 16 vCPUs (AMD EPYC)."]}}